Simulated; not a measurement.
{"formula": "DyNiBi", "space_group": "F-43m", "property": "point defect", "of": {"defect": "Dy vacancy"}, "method": {"name": "HSE06 supercell at one k-point, with the atoms held where r²SCAN left them after a search in PBEsol, and corrected for its size", "program": "VASP 6.6.1, with our DFT code for the band gap and the permittivities, and pydefect 0.10.1 for the correction"}, "notes": ["This method has missed carriers that trap themselves on low-spin Co in its oxides, so it may miss one on Ni here, and a level near a band edge may in truth be deeper.", "Each charge's spin was chosen at a k-point that splits degenerate levels, and in PBEsol unless another came close there, so a higher one may be the true one.", "The remaining notes are on the crystal's structure and ground state.", "Dy is calculated as trivalent, with its 4f electrons held in the core, so their moment and levels are left out. Its PAW file is pslibrary's, regenerated with an added f projector that was set by agreement with VASP.", "Without spin–orbit coupling, the gap in r²SCAN of a compound of Pb, Bi or Po can be far wider than the real one, as it is in PbTe and Bi₂Te₃.", "The ground state's values with spin–orbit coupling are our DFT code's without it, plus the changes that VASP finds in r²SCAN, since our DFT code can't add it with our PAW files that hold 4f electrons in the core."], "caution": "Some of these results are doubtful; see the notes after them.", "structure": {"cell": {"a": 6.428}, "sites": [["Dy", "4a", 0, 0, 0], ["Ni", "4c", 0.25, 0.25, 0.25], ["Bi", "4b", 0.5, 0.5, 0.5]], "relaxed_in": "r²SCAN", "starting_structure": "a calculated one from the Materials Project"}, "values": {"host_band_gap_eV": 0.31}, "ground_state": {"method": "r²SCAN", "program": "our DFT code", "energy_above_hull_meV_per_atom": 0, "magnetic_order_without_4f_moments": "none"}, "notes_on_the_results": {"notes": ["Charges from +3 to −3 were calculated, in a supercell of 48 atoms whose images lie 11.1 Å apart. There, at one mean-value k-point, away from Γ, VASP relaxed 18 defect structures with PBEsol, and then, with r²SCAN, the best at each charge that the defect held. A relaxation stops, often at its first step in the second functional, once it is predicted to gain under 4 meV more in the first or 8 meV in the second, and that gain is counted. One that runs out of steps may have up to 50 meV left. The size correction (after Kumagai and Oba) uses a static permittivity of 23.", "VASP then ran HSE06 on four of the defect's structures and on the perfect cell, with the atoms held. Those are the states that were stable in r²SCAN or might become so, and the hybrid hasn't tested any other charge. The valence-band top is the perfect cell's highest level, moved by r²SCAN's step from its k-point to the true top, and the gap of 0.3 eV is HSE06's by our DFT code. These values leave out spin–orbit coupling, which narrows the ground state's gap by 0.06 eV. The 4f electrons of Dy are held in the core, so any band edge, level or trapping that they would bring is left out.", "A carrier that is widely spread in r²SCAN isn't shown to be localised in the hybrid. In so small a cell its exchange with itself and the size correction then make its level too deep, so that isn't settled. In our tests such acceptors came out 0.15 to 0.35 eV deeper than measured.", "As the Fermi level rises through the gap, the defect's charge goes from 0 to −1. (0/−1) isn't settled, and came out 0.16 eV above the valence-band top and 0.15 eV below the conduction-band bottom. No positive state was found to be stable in the gap.", "Counting from the valence-band top, the study from r²SCAN's energies, in the same gap, has (0/−1) not settled; (−1/−2) not settled; (−2/−3) at 0.11 eV. Not all of that study's levels are settled.", "At a charge of 0, with three unpaired electrons and 90% of the atoms' spin on four Ni, its 4 nearest Ni (at first 2.78 Å away) move about 0.05 Å inwards, and its 6 nearest Bi (at first 3.21 Å away) move about 0.05 Å inwards. At a charge of −1, with two unpaired electrons and 85% of the atoms' spin on two Ni, its 4 nearest Ni (at first 2.78 Å away) move by under 0.05 Å on average, and its 6 nearest Bi (at first 3.21 Å away) move about 0.1 Å inwards.", "At a charge of −1, HSE06 leaves a force of 0.8 eV/Å, net of any in the perfect cell, on an atom, so that state might gain up to some tenths of an eV by relaxing.", "The remaining notes are on the crystal's structure and ground state.", "The ground state's band edges weren't searched for again with spin–orbit coupling, so its gap with that may be too wide."], "on_the_method": {"known_error": "This sort of defect wasn't checked systematically, but donors' levels deeper than 0.1 eV were 0.3 eV from measured ones on average, and anion vacancies' 0.5 eV."}}, "run_times": {"this_property": ["Our DFT code, r²SCAN single point (3 atoms, 5×5×5 k-mesh): 4 s on 4 vCPUs (AMD EPYC).", "Our DFT code, HSE06 single point (3 atoms, 6×6×6 k-mesh): 25 s on 16 vCPUs (AMD EPYC).", "Our DFT code, r²SCAN single point with band energies (3 atoms, 7×7×7 k-mesh, bands at 4 k-points): 6 s on 4 vCPUs (AMD EPYC).", "Our DFT code, r²SCAN DFPT Γ-point phonons, permittivity and Born charges with their ground state (3 atoms, 7×7×7 k-mesh, 10×10×10 non-uniform k-mesh for the field's response in a reduced basis): 2.0 min on 4 vCPUs (AMD EPYC).", "pydefect, finite-size charge corrections, 26 runs: 1 to 3 s each on 4 vCPUs, summing to 55 s.", "Its runs, timed or not, include those on the perfect crystal, and the semilocal search for the defect's structures."]}}